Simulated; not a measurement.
{"title": "A matched pair for the selective deposition of Ru: Ru(EtCp)₂, with SiMe₃(OMe) as the inhibitor, on TiN(100) and on Si₃N₄", "precursor": "Ru(EtCp)₂ [bis(ethylcyclopentadienyl)ruthenium]", "inhibitor": "SiMe₃(OMe) [methoxytrimethylsilane]", "series": ["Selective deposition: Ru(EtCp)₂ [bis(ethylcyclopentadienyl)ruthenium], after each inhibitor, on two surfaces. The first is bare TiN(100), and the second is amorphous Si₃N₄ with 4.3 NH₂ and 4.3 NH per nm²"], "method": "Plane-wave PAW DFT, on periodic slabs. Learned potentials quenched any glass and proposed the poses and paths, and r²SCAN+rVV10 refined the lowest, so it gives the structures, bond lengths and charges. The other functionals' energies are single points on those structures, with hybrids only where the slab has a gap. A lower pose or path may exist, and only a few sorts of first reaction were searched. On a layer those were up to three sorts at what is left of the surface, and one attack on the inhibitor.", "known_errors": "Such calculations failed our test of whether they predict a measured selectivity. A kinetic rule, which we fixed beforehand, turned their energies into a call of growth on one surface, on the other, or with no selectivity. It was right for 22 of 50 published cases (44%), where always saying “no selectivity” is right for 25. Of the 25 selective cases it got 6 and had 3 backwards, and it called 9 of the other 25 selective. Where all the functionals agreed it was right for 19 of 38. On 24 further cases it got 11, as does that same guess. This tests the slabs, the energies and that rule together, and says nothing of any one energy's accuracy. The simpler comparisons of rates that are given here weren't tested themselves, and neither they nor the methods' agreement should be read as a forecast of whether or where a film grows. Each surface is one small, ideal patch, which is taken to stay as it is. A rate is that of the most reactive site that was found, however scarce, so a face with few such sites can seem as reactive as one with many. Steps, grain boundaries, dirt, later reactions, the precursor's decomposition in the gas and the growth of nuclei are left out, so a ratio of first steps' rates isn't a film's selectivity. This method's transition states missed our check against measurements: r²SCAN+rVV10 put 18 of 19, mostly of small molecules on silicon and metals, lower against the gas than experiments do, and was off by 0.38 eV on average (76% of their mean size, or 3.7 decades in a rate at 250 °C), and rev-vdW-DF2 by 0.30 eV (59%). A second check judged r²SCAN+rVV10's mean errors by pass marks that we fixed beforehand. Its measurements are mostly of small molecules, and its desorptions mostly of weakly bound ones, near 200 K. The 55 free-energy barriers to desorption from metals were 22% off, mostly too high, which passes, but is no better than guessing one value for all (rev-vdW-DF2 was 30% off, mostly too low, and misses). Without Au and Ag r²SCAN+rVV10's error is 32%, which would miss. The 31 on bare oxides and graphite were 18% off, which passes (rev-vdW-DF2 was 29% off, and misses). The 20 prefactors of desorption were 1.5 decades off, mostly too high, which only just passes, but is no better than guessing one value for all. The 16 free-energy barriers to a first reaction on metals were 26% off, mostly too low, which misses (rev-vdW-DF2 was 26% off, mostly too low, and misses). The 14 free-energy barriers to a layer's decomposition on metals were 51% off, mostly too high, which misses, and is no better than guessing one value for all (rev-vdW-DF2 was 50% off, and misses). The worst was four times too high, in a perfect layer that left its fragments no free site, and 3 more layers gave no value. The 10 chances that a precursor reacts at a collision were 4.2 decades off, too high in 8, which misses, and is no better than guessing one value for all (rev-vdW-DF2 was 4.0 decades off, too high in 8, and misses). About half of those references are our estimates from the dose that saturates a face, whereas the calculation is for its best site. The 12 chances that H₂ or CH₄ reacts at a collision with a metal were 1.6 decades off, too high in 12, which passes (rev-vdW-DF2 was 1.0 decades off, too high in 10, and passes). The 43 full layers' densities were 27% off, which misses. On metals the outcome was right for 42 of 43 molecules that react on heating, and 18 of 27 that leave whole, which misses. Another 5 of its slowest cases hadn't ended. No rate was checked for a precursor of Mo, Ru or Hf, on a native oxide, or for any precursor on a layer. The Si₃N₄ slab isn't in its lowest form. The values here count from the slab as it was prepared, unless they say otherwise.", "definitions": "Energies are electronic ones, in eV, with no zero-point term. A binding energy, a top and a reaction energy count from the surface and the molecule apart, and are negative where they lie lower. A reaction's top is its highest saddle, or what stands in for one, and its products may lie higher still. Its barrier is that top above the whole molecule's bound state, as it's given. No barrier was searched between that state and the gas or a path's start, so the desorption barrier is taken as the binding's size. A reaction's values are those of the site where its path was followed, and its product may lie lower at another. A table of the fastest reaction's rates takes each method's own fastest at each temperature. But on a layer each reaction's way in from the gas was followed too, and gives the top where it's the harder step. A star marks what is bound to the surface, and ·H a molecule or ligand that has taken up a hydrogen.", "rates": {"about": "Rates are by transition-state theory, from each named method's energies on r²SCAN+rVV10's structures, with a value for each temperature. The spread is the range of the methods' logarithms. rev-vdW-DF2 and optB88-vdW are close kin, so their agreement shows little. Gases are ideal, with their translation, rigid rotation, symmetry number and spin. Calculated vibrations are r²SCAN+rVV10's harmonic ones, of the whole molecule and of the surface's light atoms that it engages. A small imaginary one counts as real, and any under 50 cm⁻¹ is raised to that. Estimated vibrations come from a rule of ours, which turns a gas's rigid motions into soft vibrations and is fitted to calculated ones, so their prefactors are only typical ones. On 919 calculated states, most of them outside that fit, it misses the free energy's thermal part by 12% on average (about 13-fold in a rate at 280 °C), and by far more with bulky ligands, so it's shifted to match a like calculated state where there is one. Every site is taken to cover 0.2 nm², to match the calculated one, to ignore its neighbours and to trap each molecule that strikes it while it's empty. Desorption follows from that by detailed balance. “At once” marks a constant over kT/h, about 10¹³ s⁻¹, where this theory fails and no spread is given. A reaction's rate is how fast an unreacted site is converted for good, if that were its only reaction. A product can fall back until its by-product leaves, or until a further step uses it up, which is assumed to take a second. Only the time that a site spends unreacted is counted, so a rate can exceed that step's. An H atom that splits off an arriving molecule on a metal is assumed not to return. The rate includes the wait for a molecule, so it can't exceed the collisions, and methods that all reach that limit may still differ on the barrier. Tunnelling, other conformers and a weakly bound molecule's free gliding are left out, so the spread isn't the whole error. These are single steps on an ideal face, and not rates of growth.", "celsius": [150, 250, 350], "pressures_Pa": {"precursor": 10, "inhibitor": 100}}, "surfaces": {"TiN(100)": {"is": "bare TiN(100)", "work_function_eV": {"r²SCAN+rVV10": 2.79}}, "Si₃N₄": {"is": "amorphous Si₃N₄ with 4.3 NH₂ and 4.3 NH per nm²", "note": "This is one patch of 1.2 nm² of one glass, whose sites differ from each other and from other patches'. Its top has tetrahedra that share an edge, which may be unusually reactive.", "slab's_band_edges_from_the_vacuum_eV": {"r²SCAN+rVV10": {"highest_filled": -4.53, "lowest_empty": -0.76}, "HSE06-D3(BJ)": {"highest_filled": -5.15, "lowest_empty": -0.75}}}}, "precursor_on_the_clean_surfaces": {"TiN(100)": {"cell": "1.16 nm², 104 atoms before the gas, 3×3 k-points and 510 eV", "doubts": ["Some of these results are doubtful; see the notes after them."], "whole_molecule": {"held_by": "no bond or hydrogen bond, going by distances", "shortest_distances_Å": {"its C to the face's Ti": 2.78}, "bader_charge_of_the_bound_molecule_e": -0.08, "binding_energy_eV": {"r²SCAN+rVV10": -1.09, "rev-vdW-DF2": -0.86, "optB88-vdW": -1.1, "spread": "0.24 eV (22%)"}, "vibrations": "calculated", "desorption": {"log10_prefactor_per_second_at_250_C": 17.9, "log10_rate_constant_per_second": {"r²SCAN+rVV10": [5.9, 8.2, 9.8], "rev-vdW-DF2": [8.6, 10.4, 11.6], "optB88-vdW": [5.8, 8.2, 9.7], "spread": [2.8, 2.2, 1.9]}}}, "fastest_reaction_by_r²SCAN+rVV10_at_250_C": {"equation": "Ru(EtCp)₂ → C₁₄H₁₇Ru* + H*, by C–H scission, on the face's metal atoms", "doubts": ["Some of these results are doubtful; see the notes after them."], "sort": "scission of one of its C–H bonds on the face's metal atoms", "lengths_at_its_top_Å": {"C–H, parting": 2.07}, "bader_charge_of_the_gas's_atoms_at_its_end_e": -1.14, "barrier_eV": {"r²SCAN+rVV10": 1.41, "rev-vdW-DF2": 1.35, "optB88-vdW": 1.31, "spread": "0.10 eV (7%)"}, "top_eV": {"r²SCAN+rVV10": 0.33, "rev-vdW-DF2": 0.49, "optB88-vdW": 0.21, "spread": "0.28 eV (85%)"}, "reaction_energy_eV": {"r²SCAN+rVV10": -0.68, "rev-vdW-DF2": -0.2, "optB88-vdW": -0.58, "spread": "0.48 eV (71%)"}, "vibrations": "calculated", "log10_prefactor_per_second_at_250_C": 13.2, "notes_on_the_results": {"doubts": ["By r²SCAN+rVV10 at 250 °C its H could return within a second, so its rate holds only if that H is carried off.", "On its path the molecule comes near its periodic image, so the values include that contact.", "Its reaction energy is that of a lower form of the product, to which no way was calculated."]}}, "log10_rate_of_the_fastest_reaction_per_site_per_second": {"r²SCAN+rVV10": [-3.4, -2.9, -2.6], "rev-vdW-DF2": [-5.3, -4.5, -3.9], "optB88-vdW": [-2.0, -1.8, -1.6], "spread": [3.3, 2.7, 2.3]}, "other_reactions": [{"equation": "Ru(EtCp)₂ → C₁₄H₁₇Ru* + H*, by C–H scission, with the H going to the face's N", "doubts": ["Some of these results are doubtful; see the notes after them."], "r²SCAN+rVV10": {"top_eV": -0.11, "reaction_energy_eV": -0.38}, "notes_on_the_results": {"doubts": ["At 250 °C its product mostly falls back.", "On its path the molecule comes near its periodic image, so the values include that contact."]}}, {"equation": "Ru(EtCp)₂ → Ru(EtCp)* + EtCp*", "r²SCAN+rVV10": {"top_eV": 1.11, "reaction_energy_eV": -1.98}}], "notes_on_the_results": {"doubts": ["The program warned of the electronic state or energy of the bound molecule (density in vacuum)."]}}, "Si₃N₄": {"cell": "1.16 nm², 105 atoms before the gas, 1×1 k-points and 510 eV", "doubts": ["Some of these results are doubtful; see the notes after them."], "whole_molecule": {"held_by": "no bond or hydrogen bond, going by distances", "shortest_distances_Å": {"its H to the face's Si": 2.65}, "bader_charge_of_the_bound_molecule_e": -0.01, "binding_energy_eV": {"r²SCAN+rVV10": -0.91, "rev-vdW-DF2": -0.8, "optB88-vdW": -1.08, "HSE06-D3(BJ)": -1.05, "ωB97M-V": -1.04, "spread": "0.28 eV (31%)"}, "vibrations": "calculated", "desorption": {"log10_prefactor_per_second_at_250_C": 17.6, "log10_rate_constant_per_second": {"r²SCAN+rVV10": [8.0, 9.8, 11.0], "rev-vdW-DF2": [9.3, 10.9, 12.0], "optB88-vdW": [6.0, 8.2, 9.7], "HSE06-D3(BJ)": [6.3, 8.5, 9.9], "ωB97M-V": [6.5, 8.6, 10.0], "spread": [3.3, 2.7, 2.3]}}}, "fastest_reaction_by_r²SCAN+rVV10_at_250_C": {"equation": "N–H* + Ru(EtCp)₂ → N–Ru(EtCp)* + EtCpH", "doubts": ["Some of these results are doubtful; see the notes after them."], "sort": "exchange of its EtCp with the face's N–H", "lengths_at_its_top_Å": {"N–H, parting": 1.43, "H–C, forming": 1.29, "Ru–N, forming": 2.11}, "barrier_eV": {"r²SCAN+rVV10": 2.53, "rev-vdW-DF2": 2.42, "optB88-vdW": 2.37, "HSE06-D3(BJ)": 2.73, "ωB97M-V": 3.03, "spread": "0.66 eV (26%)"}, "top_eV": {"r²SCAN+rVV10": 1.61, "rev-vdW-DF2": 1.62, "optB88-vdW": 1.29, "HSE06-D3(BJ)": 1.68, "ωB97M-V": 1.99, "spread": "0.70 eV (43%)"}, "reaction_energy_with_the_by_product_in_the_gas_eV": {"r²SCAN+rVV10": 1.74, "rev-vdW-DF2": 1.67, "optB88-vdW": 1.47, "HSE06-D3(BJ)": 1.69, "ωB97M-V": 1.82, "spread": "0.35 eV (20%)"}, "desorption_barrier_of_the_by_product_eV": {"r²SCAN+rVV10": 0.66, "rev-vdW-DF2": 0.56, "optB88-vdW": 0.74, "HSE06-D3(BJ)": 0.54, "ωB97M-V": 0.48, "spread": "0.26 eV (39%)"}, "vibrations": "calculated", "log10_prefactor_per_second_at_250_C": 12.3, "notes_on_the_results": {"doubts": ["A stretch of its way has no located saddle, and a higher one may lie there.", "A path with a saddle 0.18 eV lower was passed over, for its poorer product or its other stages."]}}, "log10_rate_of_the_fastest_reaction_per_site_per_second": {"r²SCAN+rVV10": [-20.0, -16.4, -14.0], "rev-vdW-DF2": [-20.1, -16.5, -14.1], "optB88-vdW": [-16.2, -13.4, -11.4], "HSE06-D3(BJ)": [-20.8, -17.1, -14.5], "ωB97M-V": [-24.4, -20.1, -17.0], "spread": [8.2, 6.7, 5.6]}, "notes_on_the_results": {"doubts": ["The bound molecule comes within 2.7 Å of its periodic image, so its energy includes that contact."]}}}, "inhibitor_on_the_clean_surfaces": {"TiN(100)": {"cell": "1.16 nm², 104 atoms before the gas, 3×3 k-points and 540 eV", "whole_molecule": {"held_by": "1 bond between its O and the face's Ti", "shortest_distances_Å": {"its O to the face's Ti": 2.37}, "bader_charge_of_the_bound_molecule_e": -0.08, "binding_energy_eV": {"r²SCAN+rVV10": -1.03, "rev-vdW-DF2": -0.83, "optB88-vdW": -0.99, "spread": "0.20 eV (19%)"}, "vibrations": "calculated", "desorption": {"log10_prefactor_per_second_at_250_C": 18.5, "log10_rate_constant_per_second": {"r²SCAN+rVV10": [7.5, 9.6, 11.0], "rev-vdW-DF2": [9.8, 11.5, 12.6], "optB88-vdW": [7.9, 10.0, 11.3], "spread": [2.3, 1.9, 1.6]}}}, "fastest_reaction_by_r²SCAN+rVV10_at_250_C": {"equation": "SiMe₃(OMe) → C₄H₁₁OSi* + H*, by C–H scission, on the face's metal atoms", "doubts": ["Some of these results are doubtful; see the notes after them."], "sort": "scission of one of its C–H bonds on the face's metal atoms", "lengths_at_its_top_Å": {"C–H, parting": 1.64}, "bader_charge_of_the_gas's_atoms_at_its_end_e": -1.1, "barrier_eV": {"r²SCAN+rVV10": 1.55, "rev-vdW-DF2": 1.54, "optB88-vdW": 1.56, "spread": "0.02 eV (1%)"}, "top_eV": {"r²SCAN+rVV10": 0.52, "rev-vdW-DF2": 0.71, "optB88-vdW": 0.57, "spread": "0.19 eV (37%)"}, "reaction_energy_eV": {"r²SCAN+rVV10": -0.73, "rev-vdW-DF2": -0.32, "optB88-vdW": -0.58, "spread": "0.41 eV (56%)"}, "vibrations": "calculated and estimated", "log10_prefactor_per_second_at_250_C": 12.5, "notes_on_the_results": {"doubts": ["By r²SCAN+rVV10 at 250 °C its H could return within a second, so its rate holds only if that H is carried off."]}}, "log10_rate_of_the_fastest_reaction_per_site_per_second": {"rev-vdW-DF2": [-8.1, -7.1, -6.0], "optB88-vdW": [-6.4, -5.7, -4.9]}, "other_reactions": [{"equation": "SiMe₃(OMe) → SiMe₃* + OMe*", "doubts": ["Some of these results are doubtful; see the notes after them."], "r²SCAN+rVV10": {"reaction_energy_eV": -0.79}, "notes_on_the_results": {"doubts": ["No barrier was found.", "At 250 °C its product mostly falls back.", "Its path starts from a shallow minimum 0.27 eV above the bound molecule in r²SCAN+rVV10, so a molecule that has settled needs at least that much."]}}, {"equation": "SiMe₃(OMe) → C₄H₁₁OSi* + H*, by C–H scission, with the H going to the face's N", "r²SCAN+rVV10": {"top_eV": 0.0, "reaction_energy_eV": -0.27}, "notes_on_the_results": {"doubts": ["At 250 °C its product mostly falls back."]}}]}, "Si₃N₄": {"cell": "1.16 nm², 105 atoms before the gas, 1×1 k-points and 540 eV", "whole_molecule": {"held_by": "2 hydrogen bonds between its O and the face's H", "shortest_distances_Å": {"its O to the face's H": 1.98}, "bader_charge_of_the_bound_molecule_e": -0.01, "binding_energy_eV": {"r²SCAN+rVV10": -0.72, "rev-vdW-DF2": -0.63, "optB88-vdW": -0.84, "HSE06-D3(BJ)": -0.78, "ωB97M-V": -0.8, "spread": "0.21 eV (29%)"}, "vibrations": "calculated", "desorption": {"log10_prefactor_per_second_at_250_C": 17.4, "log10_rate_constant_per_second": {"r²SCAN+rVV10": [10.2, 11.6, 12.5], "rev-vdW-DF2": [11.2, 12.4, "at once"], "optB88-vdW": [8.8, 10.4, 11.5], "HSE06-D3(BJ)": [9.4, 11.0, 12.0], "ωB97M-V": [9.2, 10.8, 11.8], "spread": [2.4, 2.0, null]}}}, "fastest_reaction_by_r²SCAN+rVV10_at_250_C": {"equation": "N–H* + SiMe₃(OMe) → N–SiMe₃* + MeOH", "doubts": ["Some of these results are doubtful; see the notes after them."], "sort": "exchange of its OMe with the face's N–H", "lengths_at_its_top_Å": {"N–H, parting": 1.05, "Si–O, parting": 2.38, "H–O, forming": 1.62, "Si–N, forming": 1.86}, "barrier_eV": {"r²SCAN+rVV10": 1.42, "rev-vdW-DF2": 1.3, "optB88-vdW": 1.35, "HSE06-D3(BJ)": 1.34, "ωB97M-V": 1.52, "spread": "0.22 eV (15%)"}, "top_eV": {"r²SCAN+rVV10": 0.7, "rev-vdW-DF2": 0.66, "optB88-vdW": 0.52, "HSE06-D3(BJ)": 0.55, "ωB97M-V": 0.72, "spread": "0.20 eV (29%)"}, "reaction_energy_with_the_by_product_in_the_gas_eV": {"r²SCAN+rVV10": 0.21, "rev-vdW-DF2": 0.22, "optB88-vdW": 0.11, "HSE06-D3(BJ)": -0.02, "ωB97M-V": 0.1, "spread": "0.24 eV (114%)"}, "desorption_barrier_of_the_by_product_eV": {"r²SCAN+rVV10": 0.42, "rev-vdW-DF2": 0.36, "optB88-vdW": 0.43, "HSE06-D3(BJ)": 0.39, "ωB97M-V": 0.36, "spread": "0.07 eV (17%)"}, "vibrations": "calculated", "log10_prefactor_per_second_at_250_C": 10.3, "notes_on_the_results": {"doubts": ["A stretch of its way has no located saddle, and a higher one may lie there."]}}, "log10_rate_of_the_fastest_reaction_per_site_per_second": {"r²SCAN+rVV10": [-10.7, -9.1, -7.9], "rev-vdW-DF2": [-10.3, -8.7, -7.6], "optB88-vdW": [-8.6, -7.3, -6.4], "HSE06-D3(BJ)": [-9.0, -7.7, -6.7], "ωB97M-V": [-10.9, -9.2, -8.0], "spread": [2.3, 1.9, 1.6]}}}, "inhibitor_layers": {"TiN(100)": {"form": "a layer of SiC₄H₁₁O from SiMe₃(OMe), held by C–Ti and O–Ti bonds (SiMe₃(OMe) → SiC₄H₁₁O* + ½ H₂)", "doubts": ["Some of these results are doubtful; see the notes after them."], "molecules_in_the_cell": 4, "molecules_per_nm2": 2.2, "height_Å": 5.4, "bonds_to_the_face": {"C–Ti": {"for_each_molecule": 1.0, "mean_Å": 2.21}, "O–Ti": {"for_each_molecule": 1.0, "mean_Å": 2.22}}, "share_of_the_face_hidden_from_above": 0.83, "widest_opening_from_above_Å": 2.3, "widest_opening_with_one_missing_Å": 6.6, "energy_of_adding_the_first_eV": {"r²SCAN+rVV10": -0.85, "rev-vdW-DF2": -0.57, "optB88-vdW": -0.76, "spread": "0.28 eV (33%)"}, "notes_on_the_results": {"doubts": ["By r²SCAN+rVV10 this form wouldn't be taken up in 100 s at 100 Pa and then stay for a second, between 100 and 300 °C, so the layer may not form.", "The program warned of the cell with 1 molecule (density in vacuum).", "The program warned of the cell with 2 molecules (density in vacuum).", "The program warned of the cell with 3 molecules (density in vacuum).", "The program warned of the cell with 4 molecules (density in vacuum).", "The program warned of the cell with 5 molecules (density in vacuum).", "The program warned of the layer with a hole (density in vacuum)."]}}, "Si₃N₄": {"no_layer": "No layer was built, since by r²SCAN+rVV10 the whole molecule leaves within a second even at 100 °C, and no reaction that was found would leave a lasting product within an hour at 1 kPa and up to 400 °C."}}, "precursor_on_a_full_layer": {"TiN(100)": "It wasn't calculated, since this layer isn't shown to stay at any of these temperatures, by any of the methods."}, "precursor_on_a_layer_with_one_molecule_missing": {"TiN(100)": "It wasn't calculated, since this layer isn't shown to stay at any of these temperatures, by any of the methods."}, "comparison": {"about": "These are calculated steps on ideal slabs, and no forecast of whether or where a film grows, even where the methods agree. A rule that we built on such steps called 22 of 50 published cases of selective deposition rightly (44%), where always saying “no selectivity” gets 25. What follows comes from the same states as the rates above. The precursor's uptake is how often an empty site gains it for at least a second. Where the bound molecule stays that long, every collision is assumed to count, less any that a calculated saddle before that state turns back. Otherwise it's the collisions times the chance of its likeliest reaction that leaves its central atom there. It has a range where a product can fall back or carry that atom off, or where the whole molecule, if it ignored its neighbours, would fill most sites but leaves within a second, as the further step that uses that state up takes a second or no time. Where r²SCAN+rVV10 has a by-product leave within that second, its calculated exit is the further step, and gives no range. By our own criterion the inhibitor stays where a lone molecule takes the layer's form within 100 s at 100 Pa, and then can't return to the gas within a second. A form that loses an H to a metal, or an acidic one to a bare metallic nitride's N or a metal's adsorbed O (whose hop to the metal is assumed), stays instead unless it's over 0.2 eV uphill in free energy, with that H adsorbed or gone as H₂ at 0.1 Pa, and always where we lack the H's energy. The layer is then taken to be complete, unless heat removes one of its molecules, or takes one over the top of a scission on a metal (other than a β hydrogen's), within a second, which may only thin it, and the precursor then has no rate. Nor has it where a form that wouldn't last crosses such a top, or loses one of two fragments other than H, sooner than it returns to the gas. Otherwise, where no form stays the surface is taken to be clean, though a few molecules may still break there, and where only another form does, whose layer wasn't calculated, the precursor has no rate. A layer is full by our own cut-off on what a further molecule gains, and a missing molecule's site is as it was before the inhibitor came. Further bonds, cross-links and reactions of a molecule's leftover ligands are left out, and only a few sorts of loss were searched. A form that has given off a by-product is assumed not to return, though on a hydroxylated oxide it might, by taking a neighbouring OH's proton.", "the_inhibitor's_fate": {"TiN(100)": {"r²SCAN+rVV10": ["reacts too slowly to stay", "reacts too slowly to stay", "reacts too slowly to stay"], "rev-vdW-DF2": ["reacts too slowly to stay", "reacts too slowly to stay", "doesn't stay"], "optB88-vdW": ["reacts too slowly to stay", "reacts too slowly to stay", "reacts too slowly to stay"]}, "Si₃N₄": {"r²SCAN+rVV10": ["reacts too slowly to stay", "reacts too slowly to stay", "reacts too slowly to stay"], "rev-vdW-DF2": ["reacts too slowly to stay", "reacts too slowly to stay", "reacts too slowly to stay"], "optB88-vdW": ["reacts too slowly to stay", "reacts too slowly to stay", "reacts too slowly to stay"], "HSE06-D3(BJ)": ["reacts too slowly to stay", "reacts too slowly to stay", "reacts too slowly to stay"], "ωB97M-V": ["reacts too slowly to stay", "reacts too slowly to stay", "reacts too slowly to stay"]}}, "log10_of_the_precursor's_uptake_on_TiN(100)_over_that_on_Si₃N₄": {"without the inhibitor": {"r²SCAN+rVV10": ["16.6 to 21.8", "13.5 to 17.7", "11.4 to 15.0"], "rev-vdW-DF2": ["14.8 to 18.7", "12.1 to 15.2", "10.2 to 12.9"], "optB88-vdW": ["14.2 to 17.1", "11.6 to 13.9", "9.8 to 11.8"], "spread": [4.7, 3.8, 3.2]}}, "at_250_C": {"the inhibitor": "By r²SCAN+rVV10, on TiN(100) the inhibitor reacts too slowly to stay, and on Si₃N₄ it reacts too slowly to stay.", "without the inhibitor": "By r²SCAN+rVV10, on TiN(100) the precursor is taken up by reacting (Ru(EtCp)₂ → C₁₄H₁₇Ru* + H*, by C–H scission, on the face's metal atoms), at about 10^-3 s⁻¹, or at about 10^1 s⁻¹ if the product of another path (Ru(EtCp)₂ → C₁₄H₁₇Ru* + H*, by C–H scission, with the H going to the face's N), which can fall back, is used up at once. On TiN(100) that holds only if the H that it loses doesn't return. On Si₃N₄ the precursor is taken up by reacting (N–H* + Ru(EtCp)₂ → N–Ru(EtCp)* + EtCpH), at under 10^-10 s⁻¹. On Si₃N₄ part of that reaction's way has no calculated top, so the rate may be too high. On Si₃N₄ that reaction may have an easier way than the one that is given, so the rate may be too low. Its calculated uptake is at least tenfold faster on TiN(100) by all 3 methods."}}, "run_times": {"about": "Measured hours of all the calculations that this pair draws on, most of which other records share. A card is a GPU.", "programs": ["dft", "dft", "PET-MAD-S 1.6.0", "simple-dftd3 1.7"], "r²SCAN+rVV10": {"core_hours": 1054.94, "card_hours": 0.33}, "rev-vdW-DF2": {"core_hours": 84.36}, "optB88-vdW": {"core_hours": 89.09}, "HSE06-D3(BJ)": {"core_hours": 0.25, "card_hours": 0.06}, "ωB97M-V": {"core_hours": 0.69, "card_hours": 0.1}, "searches, and other runs": {"core_hours": 373.24, "card_hours": 0.15}}}